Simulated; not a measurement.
{"formula": "Ra2Cu2AmNbO8", "space_group": "P4/mmm", "property": "plasma frequency and Fermi velocity", "method": {"name": "r²SCAN+U (U = 3 eV on Cu)", "program": "The DFT code and BoltzTraP2 26.3.1", "known_error": "In our tests on 28 metals, its plasma frequencies missed the measured ones by 13% in the median and were mostly too high, most of all in the magnets Fe and FeSn, at 1.7 and 2.6 times the measured."}, "notes": ["BoltzTraP2 interpolated the bands from 255 irreducible k-points. The sums over the Fermi surface are at 300 K, without spin–orbit coupling, averaged over magnetic domains. The plasma frequency is Drude's, unscreened. All electrons are taken to have one mean free path λ, which isn't calculated. Correlations that make electrons heavier are left out.", "In reality an actinide's 5f bands are much changed by spin–orbit coupling and by correlation, which are left out, so these figures are only a rough guide wherever those bands reach the Fermi level.", "These figures depend on the U, and this method can leave a real Mott insulator metallic.", "These are the figures of the magnetic order that is given, and can change much with that order.", "The remaining notes are on the crystal's structure and ground state.", "Nearly all the compounds of Am and Ra from which the hull is built are copies of like elements' compounds, so a missing competing phase is likelier than usual.", "A partly filled 5f shell has several states in r²SCAN, and a calculation can end in one that is up to 0.1 eV per atom above the lowest, with another gap and another ranking of the magnetic orders. In our tests against measurement, r²SCAN bound trivalent americium too weakly, by about 0.8 eV for each Am atom, and tetravalent by 0.4. So it can make americium divalent where it really isn't.", "The ground state's moments on americium are the spins alone, without the orbital moments that spin–orbit coupling brings. In trivalent americium, the usual kind, the orbital moment cancels the spin, so americium may really have no moment.", "r²SCAN puts the filled 5f levels of americium too high and the empty ones too low, which can close a gap.", "r²SCAN+U can choose the wrong magnetic order, or give one to a crystal that really has none."], "caution": "Some of these results are doubtful; see the notes after them.", "structure": {"cell": {"a": 3.984, "c": 12.239}, "sites": [["Ra", "2g", 0, 0, 0.3042], ["Cu", "2h", 0.5, 0.5, 0.1323], ["Am", "1a", 0, 0, 0], ["Nb", "1d", 0.5, 0.5, 0.5], ["O", "2e", 0, 0.5, 0.5], ["O", "2h", 0.5, 0.5, 0.3396], ["O", "4i", 0, 0.5, 0.1189]], "relaxed_in": "r²SCAN+U (U = 3 eV on Cu)", "starting_structure": "a guess, made by putting other elements into another crystal's structure, with its cell estimated from like compounds, by learned potentials and a fit to DFT's volumes"}, "values": {"plasma_frequency_eV": 0.34, "rms_fermi_velocity_1e5_m_per_s": 0.89, "resistivity_times_mean_free_path_1e-16_ohm_m2": 486, "lowest_plasma_frequency_eV": 0.09, "highest_plasma_frequency_eV": 0.41, "resistivity_times_mean_free_path_along_best_axis_1e-16_ohm_m2": 333, "resistivity_times_mean_free_path_along_worst_axis_1e-16_ohm_m2": null}, "ground_state": {"method": "r²SCAN+U", "program": "dft", "energy_above_hull_meV_per_atom": 23, "magnetic_order": "antiferromagnetic"}, "notes_on_the_results": {"notes": ["The plasma frequency is 0.41 eV in the ab plane and 0.09 along c, with a root mean square of 0.34. On their own k-mesh, these sums have 0.076 states per eV and atom at the Fermi level.", "The resistivity times λ is 333 × 10⁻¹⁶ Ω m² in the ab plane and 6100 along c, with a harmonic mean of 486. A product of over 999 isn't given as a value, since it is only rough, and the k-mesh's noise can make it far too low.", "A plasma frequency under 0.2 eV may be mostly the k-mesh's noise.", "In this method it has few carriers, whose number rests on a slight overlap of the bands, so these figures are only rough.", "The remaining notes are on the crystal's structure and ground state.", "The crystal comes out as a metal with its U, which suits insulators: a U favours moments, and an order of charges or orbitals that would open a gap can be missed.", "Spin–orbit coupling takes the ground state's density of states at the Fermi level from 0.11 to 0.20 per eV per atom."]}, "run_times": {"this_property": ["r²SCAN+U single point with band energies, 5 runs (28 atoms, 252 k-points, spin-polarised): from 97 s (bands at 48 k-points) to 5.8 min (bands at 320 k-points) on 16 vCPUs (Intel Xeon), summing to 19 min.", "BoltzTraP2, band interpolation and Boltzmann transport, 3 runs (28 atoms, 10 bands): from 3 s (48 irreducible k-points) to 4 s (255 irreducible k-points) on 4 vCPUs (AMD EPYC), summing to 10 s.", "Together these used 5.0 vCPU-hours."]}}